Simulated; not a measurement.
{"material": "amorphous Si₀.₈La₀.₂O₁.₁₆N₀.₅ on GaN", "family": "amorphous insulators on GaN and silicon carbide", "design": {"channel": "GaN", "host": "Si", "guest": "La", "share": 0.2, "nitrogen": 0.3}, "what": "one cell of amorphous Si₀.₈La₀.₂O₁.₁₆N₀.₅", "formula": "La9N21O50Si34", "method": "Quenched from the melt with the learned potential PET-MAD, which also gave the vibrations, and relaxed with its cell in r²SCAN (our DFT code). The gap with vibrations is from one snapshot, so its difference from the gap at rest is noisy. A gap is at Γ. It passes over one filled level for every 20 anions, and up to as many empty ones that are spread over fewer than ten atoms. The optical permittivity is from r²SCAN in VASP.", "check_against_measurements": {"summary": "Barriers for holes were compared with 18 photoemission values from three groups, mostly of simple oxides on GaN. A change of insulator within one group's values was 0.63 eV off, against 1.03 eV for predicting no change, but among the metal oxides alone it was hardly better than predicting no change. Barriers for electrons failed the same check (1.6 eV off, no better than no change), and oxynitrides, the interface's own dipole and the other properties are unchecked.", "properties": {"barrier for holes": {"bar": "missed, with an error in a change of 0.63 eV, where 0.5 was allowed and predicting no change gives 1.03", "least_change_taken_as_resolved": "0.65 eV"}}, "failed": {"barrier for electrons": "an error in a change of 1.63 eV, against a bar of 0.50 and 1.60 for predicting no change"}}, "known_limit": "Against 12 measured cases on GaN and SiC, ten of this method's conduction edges were within about 0.8 eV, as often high as low. MgO's was about 3 eV too low, and that of an oxide of Al and Ti 1.5 eV too high. So a change in the barrier for electrons between insulators was no better than predicting none.", "caveats": ["By our own rule, a cell is partly crystallised if its cations' strongest Bragg peak is over half a perfect crystal's. Glassy ones have 0.15 to 0.4 of it, and some lie between.", "The hybrid's gaps of these glasses can miss those of real films by about 2 eV either way. Silica's is 9.9 eV against a measured 8.9 (Afanas'ev and Stesmans, 2000), and MgO's barriers on GaN are 2.3 eV for holes and 0.1 for electrons, against a measured 1.2 and 2.8 (Supardan and colleagues, 2019)."], "quench_ps": 13.8, "partly_crystallised": false, "density_g_cm3": 3.427, "optical_permittivity_zz": 3.138, "gap_ev": {"r2scan": 3.373, "hse06": 4.28, "dielectric_dependent_pbe0": 5.592, "dielectric_dependent_pbe0_with_vibrations": 5.502}, "cations": {"La": {"anions_around": 6.444, "median_bond_angstrom": 2.553}, "Si": {"anions_around": 3.941, "median_bond_angstrom": 1.657}}, "largest_force_left_ev_angstrom": 0.048, "structure_from_learned_potential": {"lattice_angstrom": [[11.708, 0.0, 0.0], [0.0, 11.708, 0.0], [0.0, 0.0, 11.708]], "sites_fractional": [["O", 0.0455, 0.7767, 0.3079], ["O", 0.5491, 0.547, 0.9428], ["O", 0.7235, 0.6194, 0.2657], ["N", 0.5077, 0.9736, 0.6585], ["Si", 0.3813, 0.8577, 0.9752], ["Si", 0.5998, 0.9197, 0.5546], ["La", 0.5972, 0.7525, 0.742], ["Si", 0.6852, 0.5181, 0.3582], ["N", 0.9109, 0.3063, 0.5317], ["O", 0.1623, 0.6248, 0.8482], ["N", 0.3984, 0.9853, 0.8944], ["Si", 0.8539, 0.1318, 0.2202], ["O", 0.6659, 0.8418, 0.2596], ["N", 0.3543, 0.4331, 0.9122], ["O", 0.4095, 0.9825, 0.3219], ["Si", 0.1216, 0.9056, 0.9661], ["La", 0.2588, 0.5783, 0.04], ["O", 0.4349, 0.5839, 0.5032], ["O", 0.1698, 0.2819, 0.9732], ["La", 0.5993, 0.0912, 0.9507], ["O", 0.3401, 0.4387, 0.1873], ["Si", 0.9323, 0.0646, 0.625], ["O", 0.0522, 0.848, 0.8578], ["Si", 0.3422, 0.9739, 0.1976], ["O", 0.205, 0.719, 0.1585], ["N", 0.3421, 0.0911, 0.1126], ["Si", 0.0837, 0.1778, 0.9633], ["O", 0.9088, 0.764, 0.5014], ["O", 0.6845, 0.7221, 0.9409], ["O", 0.706, 0.2136, 0.5392], ["O", 0.0656, 0.8784, 0.0908], ["N", 0.8809, 0.7296, 0.7259], ["O", 0.8565, 0.8587, 0.9315], ["Si", 0.0515, 0.2431, 0.5314], ["O", 0.297, 0.1843, 0.5926], ["N", 0.1353, 0.3634, 0.5631], ["N", 0.1551, 0.0541, 0.9529], ["O", 0.7551, 0.3571, 0.7044], ["O", 0.2354, 0.4638, 0.3893], ["Si", 0.2218, 0.4282, 0.2558], ["Si", 0.93, 0.772, 0.8553], ["Si", 0.521, 0.0717, 0.3384], ["O", 0.1291, 0.8169, 0.5132], ["Si", 0.3792, 0.5303, 0.6179], ["O", 0.9725, 0.3492, 0.3072], ["O", 0.5624, 0.6805, 0.1227], ["O", 0.8698, 0.3855, 0.0733], ["O", 0.593, 0.4341, 0.3093], ["Si", 0.6846, 0.9655, 0.1934], ["O", 0.1771, 0.2967, 0.2319], ["Si", 0.6603, 0.3072, 0.8035], ["Si", 0.864, 0.3239, 0.3916], ["Si", 0.6211, 0.7149, 0.2402], ["O", 0.5177, 0.6918, 0.3285], ["N", 0.4561, 0.7511, 0.9228], ["O", 0.2428, 0.8376, 0.9531], ["O", 0.6535, 0.5954, 0.4755], ["Si", 0.8086, 0.257, 0.6259], ["La", 0.4868, 0.2977, 0.2203], ["O", 0.3965, 0.8739, 0.1132], ["Si", 0.0441, 0.5583, 0.8749], ["Si", 0.0653, 0.2389, 0.2872], ["O", 0.9525, 0.6555, 0.931], ["La", 0.8906, 0.547, 0.6119], ["O", 0.5563, 0.3965, 0.7891], ["N", 0.7183, 0.2773, 0.9277], ["O", 0.8005, 0.4491, 0.3978], ["Si", 0.8327, 0.2711, 0.0092], ["O", 0.529, 0.792, 0.5271], ["N", 0.6206, 0.0233, 0.448], ["N", 0.7993, 0.2012, 0.3401], ["Si", 0.1333, 0.8229, 0.2052], ["Si", 0.5584, 0.6765, 0.9876], ["O", 0.2218, 0.3087, 0.7658], ["O", 0.6031, 0.1881, 0.7607], ["La", 0.187, 0.7533, 0.7005], ["O", 0.9921, 0.1559, 0.199], ["N", 0.7184, 0.86, 0.6065], ["O", 0.8557, 0.0511, 0.5042], ["O", 0.2157, 0.9288, 0.2497], ["Si", 0.3926, 0.9636, 0.7418], ["La", 0.4982, 0.1998, 0.5825], ["Si", 0.1582, 0.498, 0.5], ["La", 0.9516, 0.5368, 0.1405], ["Si", 0.4671, 0.4895, 0.8428], ["Si", 0.0384, 0.7362, 0.4455], ["N", 0.5945, 0.0763, 0.2154], ["N", 0.2703, 0.9277, 0.6878], ["N", 0.0588, 0.1284, 0.6209], ["Si", 0.8561, 0.8283, 0.6189], ["Si", 0.5324, 0.6693, 0.4618], ["O", 0.3578, 0.1986, 0.9069], ["N", 0.6804, 0.9388, 0.0553], ["Si", 0.2819, 0.3158, 0.8896], ["N", 0.0494, 0.592, 0.481], ["N", 0.4422, 0.5837, 0.7329], ["O", 0.9421, 0.9321, 0.6606], ["O", 0.243, 0.5642, 0.5958], ["N", 0.4715, 0.1995, 0.3828], ["La", 0.2002, 0.0197, 0.5045], ["Si", 0.7205, 0.8613, 0.9486], ["O", 0.7942, 0.1742, 0.1032], ["O", 0.9529, 0.2046, 0.953], ["O", 0.8483, 0.1489, 0.7016], ["Si", 0.7447, 0.11, 0.4471], ["O", 0.0728, 0.49, 0.9903], ["O", 0.816, 0.0007, 0.2401], ["Si", 0.2526, 0.3089, 0.6319], ["Si", 0.3114, 0.0845, 0.9743], ["O", 0.128, 0.5119, 0.2012], ["O", 0.6544, 0.9169, 0.8411], ["O", 0.9878, 0.4994, 0.7654], ["O", 0.3706, 0.388, 0.6112], ["N", 0.0907, 0.1764, 0.4094]]}, "structure_after_r2scan": {"lattice_angstrom": [[11.696, -0.082, 0.04], [-0.082, 11.525, 0.023], [0.04, 0.023, 11.859]], "sites_fractional": [["O", 0.026, 0.7782, 0.308], ["O", 0.5663, 0.5553, 0.9208], ["O", 0.7208, 0.6161, 0.2648], ["N", 0.5052, 0.9768, 0.6618], ["Si", 0.3758, 0.8546, 0.9795], ["Si", 0.5977, 0.9182, 0.5623], ["La", 0.6035, 0.7406, 0.7494], ["Si", 0.6912, 0.5191, 0.3644], ["N", 0.9148, 0.3073, 0.5306], ["O", 0.1685, 0.6335, 0.8495], ["N", 0.392, 0.98, 0.8931], ["Si", 0.8531, 0.1389, 0.2199], ["O", 0.6653, 0.8358, 0.2256], ["N", 0.3619, 0.4386, 0.9145], ["O", 0.402, 0.9695, 0.3213], ["Si", 0.1137, 0.9117, 0.97], ["La", 0.2633, 0.5855, 0.0388], ["O", 0.4415, 0.5776, 0.4992], ["O", 0.175, 0.2867, 0.9778], ["La", 0.591, 0.0964, 0.9251], ["O", 0.3593, 0.4291, 0.1943], ["Si", 0.9333, 0.0614, 0.6221], ["O", 0.0494, 0.8496, 0.8619], ["Si", 0.3375, 0.9584, 0.1968], ["O", 0.1259, 0.7051, 0.1284], ["N", 0.3324, 0.0751, 0.1116], ["Si", 0.0831, 0.1851, 0.9648], ["O", 0.9067, 0.7556, 0.5093], ["O", 0.6777, 0.7347, 0.9633], ["O", 0.708, 0.2148, 0.5371], ["O", 0.0489, 0.9032, 0.0928], ["N", 0.8742, 0.7256, 0.7319], ["O", 0.8537, 0.8593, 0.9324], ["Si", 0.0545, 0.2428, 0.5312], ["O", 0.2981, 0.1829, 0.6026], ["N", 0.1392, 0.3642, 0.5666], ["N", 0.1523, 0.0596, 0.9478], ["O", 0.7635, 0.3626, 0.6996], ["O", 0.2406, 0.4595, 0.3891], ["Si", 0.2376, 0.4204, 0.2567], ["Si", 0.9265, 0.7704, 0.8586], ["Si", 0.515, 0.0594, 0.3442], ["O", 0.1244, 0.8239, 0.5035], ["Si", 0.3815, 0.5338, 0.6151], ["O", 0.9793, 0.3515, 0.3082], ["O", 0.55, 0.6519, 0.1263], ["O", 0.87, 0.4062, 0.0643], ["O", 0.599, 0.4261, 0.3296], ["Si", 0.6817, 0.9725, 0.1833], ["O", 0.1853, 0.2895, 0.2333], ["Si", 0.6675, 0.3144, 0.799], ["Si", 0.8699, 0.3263, 0.3925], ["Si", 0.6167, 0.7068, 0.233], ["O", 0.5215, 0.6995, 0.3319], ["N", 0.4438, 0.7398, 0.9323], ["O", 0.2347, 0.8421, 0.9733], ["O", 0.6595, 0.6009, 0.4764], ["Si", 0.8108, 0.256, 0.623], ["La", 0.501, 0.289, 0.2289], ["O", 0.3999, 0.8598, 0.1164], ["Si", 0.0515, 0.5612, 0.8773], ["Si", 0.0692, 0.2379, 0.2883], ["O", 0.9536, 0.6527, 0.931], ["La", 0.8997, 0.5409, 0.6144], ["O", 0.5579, 0.3968, 0.7807], ["N", 0.7202, 0.2835, 0.9235], ["O", 0.8096, 0.4546, 0.3995], ["Si", 0.832, 0.2858, 0.0097], ["O", 0.5249, 0.7902, 0.5341], ["N", 0.62, 0.0176, 0.4508], ["N", 0.8018, 0.2025, 0.3429], ["Si", 0.1043, 0.8216, 0.196], ["Si", 0.5535, 0.6736, 0.9927], ["O", 0.2256, 0.3104, 0.772], ["O", 0.6149, 0.193, 0.7505], ["La", 0.1705, 0.7538, 0.6929], ["O", 0.9929, 0.1566, 0.2016], ["N", 0.7151, 0.855, 0.6118], ["O", 0.8544, 0.0472, 0.5044], ["O", 0.2134, 0.8989, 0.2418], ["Si", 0.3888, 0.9586, 0.7418], ["La", 0.4988, 0.206, 0.5793], ["Si", 0.1638, 0.4981, 0.4973], ["La", 0.9714, 0.5473, 0.1446], ["Si", 0.4715, 0.4927, 0.8363], ["Si", 0.0333, 0.7369, 0.4436], ["N", 0.5888, 0.0741, 0.2239], ["N", 0.2677, 0.9216, 0.6856], ["N", 0.0604, 0.1262, 0.6185], ["Si", 0.852, 0.823, 0.6235], ["Si", 0.5366, 0.6711, 0.4629], ["O", 0.3611, 0.1989, 0.9135], ["N", 0.6847, 0.9692, 0.044], ["Si", 0.2868, 0.3188, 0.8937], ["N", 0.0545, 0.5921, 0.478], ["N", 0.4453, 0.5873, 0.7279], ["O", 0.9414, 0.9276, 0.6605], ["O", 0.2469, 0.5695, 0.5911], ["N", 0.461, 0.1861, 0.3894], ["La", 0.2079, 0.022, 0.5022], ["Si", 0.7186, 0.8723, 0.9514], ["O", 0.7935, 0.1973, 0.1121], ["O", 0.953, 0.2154, 0.958], ["O", 0.8498, 0.1469, 0.698], ["Si", 0.7446, 0.1076, 0.4469], ["O", 0.0844, 0.4917, 0.9894], ["O", 0.8118, 0.0053, 0.2334], ["Si", 0.2528, 0.3093, 0.6388], ["Si", 0.3067, 0.0811, 0.9753], ["O", 0.1517, 0.5061, 0.1965], ["O", 0.6519, 0.9145, 0.8398], ["O", 0.9998, 0.5028, 0.7657], ["O", 0.3711, 0.3898, 0.6148], ["N", 0.093, 0.1768, 0.4105]]}, "run_times": ["r²SCAN and HSE06 on the channel's crystal in our DFT code (4 atoms): 11 s on 16 vCPUs (Intel Xeon).", "melt, quench and vibrations of the glass with PET-MAD, 6 runs (114 atoms): 2,198 to 2,307 s each on 4 vCPUs (AMD EPYC).", "r²SCAN relaxation of the glass in our DFT code, 6 runs (114 atoms): 199 to 964 s each on 16 vCPUs (AMD EPYC, Intel Xeon).", "levels of the glass in our DFT code, once with HSE06 and twice with dielectric-dependent PBE0, 6 runs (114 atoms): 216 to 518 s each on 16 vCPUs (AMD EPYC, Intel Xeon).", "melt and quench of the insulator on the channel with PET-MAD, 10 runs (295 atoms): 745 to 1,909 s each on 16 vCPUs (AMD EPYC, Intel Xeon).", "r²SCAN relaxation of the stack in our DFT code, 10 runs (385 atoms): 384 to 1,201 s each on 16 vCPUs (AMD EPYC, Intel Xeon)."]}